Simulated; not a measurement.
{"formula": "Sr2Ir3Sb4", "space_group": "Fmmm", "property": "plasma frequency and Fermi velocity", "method": {"name": "r²SCAN", "program": "The DFT code and BoltzTraP2 26.3.1", "known_error": "In our tests on 28 metals, its plasma frequencies missed the measured ones by 13% in the median and were mostly too high, most of all in the magnets Fe and FeSn, at 1.7 and 2.6 times the measured."}, "notes": ["BoltzTraP2 interpolated the bands from 475 irreducible k-points. The sums over the Fermi surface are at 300 K, without spin–orbit coupling. The plasma frequency is Drude's, unscreened. All electrons are taken to have one mean free path λ, which isn't calculated. Correlations that make electrons heavier are left out."], "structure": {"cell": {"a": 5.964, "b": 10.538, "c": 13.769}, "sites": [["Sr", "8i", 0, 0, 0.3731], ["Ir", "4a", 0, 0, 0], ["Ir", "8e", 0.25, 0.25, 0], ["Sb", "16m", 0, 0.1608, 0.1459]], "relaxed_in": "r²SCAN", "starting_structure": "a calculated one from the Alexandria database"}, "values": {"plasma_frequency_eV": 2.54, "rms_fermi_velocity_1e5_m_per_s": 3.2, "resistivity_times_mean_free_path_1e-16_ohm_m2": 26.5, "lowest_plasma_frequency_eV": 1.78, "highest_plasma_frequency_eV": 3.56, "resistivity_times_mean_free_path_along_best_axis_1e-16_ohm_m2": 14.3, "resistivity_times_mean_free_path_along_worst_axis_1e-16_ohm_m2": 48.2}, "ground_state": {"method": "r²SCAN", "program": "dft", "energy_above_hull_meV_per_atom": 129, "magnetic_order": "none"}, "notes_on_the_results": {"notes": ["The plasma frequency is 3.56 eV along c, 1.88 along b and 1.78 along a, with a root mean square of 2.54. On their own k-mesh, these sums have 0.58 states per eV and atom at the Fermi level.", "The resistivity times λ is 14.3 × 10⁻¹⁶ Ω m² along c, 45.1 along b and 48.2 along a, with a harmonic mean of 26.5."]}, "run_times": {"this_property": ["r²SCAN single point with band energies, 5 runs (9 atoms, 240 k-points): from 9 s (bands at 77 k-points) to 19 s (bands at 320 k-points) on 16 vCPUs, summing to 78 s.", "BoltzTraP2, band interpolation and Boltzmann transport, 3 runs (9 atoms, 5 bands): from 3 s (77 irreducible k-points) to 3 s (475 irreducible k-points) on 4 vCPUs (AMD EPYC), summing to 9 s.", "Together these used 21 vCPU-minutes."]}}